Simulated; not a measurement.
{"property": "hyperfine couplings of a paramagnetic defect, as ESR and ENDOR would see them", "host": "monoclinic HfO₂", "formula": "HfO2", "defect": "Si on a site of Hf next to Sn on a site of Hf", "symbol": "Si_Hf–Sn_Hf", "charge": 1, "spin_S": "1/2", "method": "Every coupling is calculated by DFT, and not measured, in the plane-wave PAW program VASP 6.6.1 (a patched build), with the tensors as in Szász, Hornos, Marsman and Gali (Phys. Rev. B 88, 075202). Each is under its method's name: the screened hybrid HSE06; DD-PBE0, an unscreened hybrid with a share of 1/ε∞ = 0.22 of exact exchange (with ε∞ from r²SCAN in our DFT code); the meta-GGA r²SCAN; or the GGA PBEsol. With less exact exchange a trapped carrier tends to spread further. The cell has 144 sites, on r²SCAN's lattice from our DFT code, with the Γ point alone, a cutoff of 400 eV and the PAW files Hf_sv, O, Si_GW and Sn_d_GW. The starting structure and the spin came from an earlier search over sites, shapes and spins, in r²SCAN and HSE06 in our DFT code. HSE06 relaxed it at that spin, aiming at forces under 0.05 eV/Å. Each method was then made self-consistent at that one structure and spin, from HSE06's orbitals. The contact term includes VASP's perturbative term for the core's polarisation at O, which VASP finds with a GGA's potential in every method. It leaves out the frozen core's polarisation at Hf, Si and Sn. No quadrupole coupling is given for Hf, as the field gradient there depends too much on the PAW file or on spin–orbit coupling. The calculation is scalar-relativistic, with no spin–orbit coupling, and so has no g shift and no orbital term. It has no vibrations either. Nuclear spins, moments and abundances are from EasySpin's table, after Stone (IAEA INDC(NDS)-0658 and 0650).", "lab_check": "For nuclei other than transition-metal guests' own, the method passed its check against 73 measured couplings of 45 centres: HSE06's median error in a coupling's size was 7%, with 65 within 30%. DD-PBE0's was 7%, r²SCAN's 10% and PBEsol's 19%. HSE06's median error in 16 measured quadrupole couplings' sizes was 8%, and 58 of 71 centres had the point group of their source's model. Signs weren't checked, and many of the measured values were read from abstracts or from others' tables. Another 8 measured centres have no finished calculation.", "known_error": "In tests in HSE06 on a few centres, the largest coupling of the atom with the most spin changed by up to 7% in a cell twice as large (5 centres, in SiC, AlN, Si₃N₄ and HfO₂), by up to 3% with a higher cutoff and finer grids (9 centres), and by under 1% when relaxed further (10). In the first two of those tests, weaker couplings changed by up to 11% and 6%. All of those were at the Γ point. For five more centres in smaller cells of InGaZnO₄, In₂O₃ and ZnO, three of them at a mean-value point, the higher cutoff and finer grids changed none by over 4%. In narrower gaps the spin reaches further, and the errors are larger: for Se⁺ in Si, in PBEsol, 512 sites on a mesh changed the nearest Si's coupling by about 20%, and a weaker one by over a factor of two. Each PAW file was tested on a few small radicals or free ions, against all-electron X2C in PySCF in the same functional, with the coupling's operator by our own code. Each isotope below has VASP's error in a for the worst test with s-like spin, and for the worst with pure p or d spin, whose a comes from polarisation alone, where there was such a test. Those errors are percentages of the all-electron HSE06 value, and a positive one lies on the side away from zero. With p or d spin, much of r²SCAN's and PBEsol's difference from HSE06 in a is this error in the core's treatment, so b and the atoms' spins compare the functionals more fairly. The field gradients weren't tested in that way. Quadrupole couplings of B, Zn, Ga, Ge and In may be somewhat off. Searching 61 defects again, with three times the random moves, found a lower state at 7 of their 183 stable charges (4%).", "definitions": "Couplings are for H = S·A·I, with the state's whole spin S, and include the sign of the isotope's magnetic moment. The isotropic part a is the contact term. The axial part b is half of the dipolar principal value of largest size, so an axial tensor has a + 2b along its axis and a − b across it. At g = 2, 28.0 MHz splits a line by 1 mT. Vzz is the electric field gradient's principal value of largest size, and η is |Vxx − Vyy|/|Vzz|. In the methods other than HSE06, b and Vzz are from the principal values whose axes lie nearest to HSE06's. An atom's spin is the net spin, in electrons, of all the space that is nearer to it than to any other atom, so a vacancy's is shared among its neighbours. The parts by angular momentum are those within its PAW sphere, which misses much of a diffuse orbital and can take in some of a neighbour's. Places are in Å from the defect's middle. They and the axes are in the Cartesian frame of the primitive cell below. A small v is a vacancy.", "structure_in_HSE06": {"in_words": "One Si lies 0.66 Å from a 7-fold site of Hf, with 4 O at 1.64 to 1.67 Å. One Sn lies on a 7-fold site of Hf, with 6 O at 1.99 to 2.11 Å. Those two atoms are 3.28 Å apart.", "atoms_as_element_x_y_z_spin": ["Si 0.41 -0.97 -1.26 -0.01", "Sn -0.41 0.97 1.26 0.00", "O 1.11 0.13 -2.26 0.00", "O 1.46 -2.25 -1.23 0.00", "O 0.70 -0.52 0.32 0.02", "O -1.21 -0.56 -1.28 0.33", "O 1.29 1.97 1.44 0.00", "O -1.20 2.07 -0.29 0.00", "O 0.31 0.14 3.00 0.00", "O -1.96 -0.27 1.84 0.00", "O -1.56 2.39 2.31 0.00", "O -1.25 -3.03 -0.24 0.00", "O -1.30 -0.18 -3.38 0.60", "O -0.77 -2.87 -3.07 0.00", "Hf 2.43 -1.77 0.71 0.00"]}, "spin_on_all_atoms_by_element": {"HSE06": {"Hf": -0.02, "O": 1.03, "Si": -0.01, "Sn": 0.0}, "DD-PBE0": {"Hf": -0.02, "O": 1.02, "Si": -0.01, "Sn": 0.0}, "r²SCAN": {"Hf": -0.02, "O": 1.02, "Si": -0.01, "Sn": 0.0}, "PBEsol": {"Hf": -0.01, "O": 1.01, "Si": 0.0, "Sn": 0.0}}, "isotopes": {"²⁹Si": {"I": "1/2", "γ/2π_MHz/T": -8.465, "natural_abundance_percent": 4.6832, "tests_on_radicals": {"with s-like spin": {"all_electron_a_in_HSE06_MHz": -416, "VASP's_error_percent": {"HSE06": 1, "r²SCAN": -5, "PBEsol": 2}}, "with pure p spin": {"all_electron_a_in_HSE06_MHz": -145, "VASP's_error_percent": {"HSE06": 3, "r²SCAN": -15, "PBEsol": 8}}, "VASP's_error_in_b_in_HSE06_percent": -1}}, "¹¹⁹Sn": {"I": "1/2", "γ/2π_MHz/T": -15.966, "natural_abundance_percent": 8.59, "tests_on_radicals": {"with s-like spin": {"all_electron_a_in_HSE06_MHz": -4108, "VASP's_error_percent": {"HSE06": -2, "r²SCAN": -3, "PBEsol": 4}}, "with pure p spin": {"all_electron_a_in_HSE06_MHz": -1134, "VASP's_error_percent": {"HSE06": -9, "r²SCAN": -22, "PBEsol": 8}}, "VASP's_error_in_b_in_HSE06_percent": 0}}, "¹⁷O": {"I": "5/2", "γ/2π_MHz/T": -5.774, "Q_barn": -0.0256, "natural_abundance_percent": 0.038, "tests_on_radicals": {"with s-like spin": {"all_electron_a_in_HSE06_MHz": -275, "VASP's_error_percent": {"HSE06": 3, "r²SCAN": 15, "PBEsol": 6}}, "with pure p spin": {"all_electron_a_in_HSE06_MHz": -58.8, "VASP's_error_percent": {"HSE06": 5, "r²SCAN": 69, "PBEsol": 19}}, "VASP's_error_in_b_in_HSE06_percent": 2}}, "¹⁷⁷Hf": {"I": "7/2", "γ/2π_MHz/T": 1.728, "Q_barn": 3.37, "natural_abundance_percent": 18.6, "tests_on_radicals": {"with pure d spin": "none", "with s-like spin": {"all_electron_a_in_HSE06_MHz": 511, "VASP's_error_percent": {"HSE06": 10, "r²SCAN": 10, "PBEsol": 12}}, "VASP's_error_in_b_in_HSE06_percent": -7}}}, "about_the_shells": "No symmetry was imposed on the runs. The approximate point group has those of the crystal's operations that keep the nearby atoms within 0.07 Å (0.2 Å in a flexible network, if its bonds match), and the main spins and their couplings within 15%, in HSE06 or on a mesh if one was run. Spins and tensors are averaged over it, since the supercell and its k-point often have less symmetry than the defect. Where they split like nuclei by more than that, the group found is too low. A shell is the nuclei of one element that lie about as far from the defect's middle and whose principal values match within about 5% of the largest, by symmetry or by chance. Its values are their mean, and its place, neighbours and axis are those of one of them. Only the defect's own atoms, those with the most spin and the most strongly coupled are given, and none that lies nearly as close to the defect's image in the next cell. The values are for one frozen structure, whose spin can be gathered on fewer atoms than ESR finds. A real centre that hops or tunnels between like distortions shows their average, and one on another of the host's sites may differ.", "approximate_point_group": "C1", "shells": [{"nucleus": "²⁹Si", "count": 1, "role": "the defect's own", "place_Å": "0.41 -0.97 -1.26", "from_the_nearest_atom_with_the_most_spin_Å": 2.84, "neighbours": "4 O at 1.64 to 1.67 Å", "spin_on_each_atom": {"HSE06": -0.006, "DD-PBE0": -0.006, "r²SCAN": -0.006, "PBEsol": -0.003}, "spin_in_its_sphere_in_HSE06": {"s": -0.002, "p": -0.004}, "isotropic_a_MHz": {"HSE06": 16.1, "DD-PBE0": 15.9, "r²SCAN": 17.3, "PBEsol": 15.1}, "axial_b_MHz": {"HSE06": -0.61, "DD-PBE0": -0.61, "r²SCAN": -0.56, "PBEsol": -0.55}, "principal_values_in_HSE06_MHz": [17.2, 16.3, 14.9], "axis_of_b_in_HSE06": "0.77 -0.49 0.41"}, {"nucleus": "¹¹⁹Sn", "count": 1, "role": "the defect's own", "place_Å": "-0.41 0.97 1.26", "from_the_nearest_atom_with_the_most_spin_Å": 4.86, "neighbours": "6 O at 1.99 to 2.11 Å", "spin_on_each_atom": {"HSE06": 0.0, "DD-PBE0": 0.0, "r²SCAN": 0.0, "PBEsol": 0.0}, "isotropic_a_MHz": {"HSE06": 3.02, "DD-PBE0": 2.82, "r²SCAN": 0.59, "PBEsol": 0.16}, "axial_b_MHz": {"HSE06": -0.25, "DD-PBE0": -0.25, "r²SCAN": -0.28, "PBEsol": -0.29}, "principal_values_in_HSE06_MHz": [3.48, 3.07, 2.52]}, {"nucleus": "¹⁷O", "count": 1, "role": "the one with the most spin in HSE06", "place_Å": "-1.30 -0.18 -3.38", "neighbours": "1 O at 2.14 Å and 3 Hf at 2.14 to 2.18 Å", "spin_on_each_atom": {"HSE06": 0.605, "DD-PBE0": 0.596, "r²SCAN": 0.565, "PBEsol": 0.506}, "spin_in_its_sphere_in_HSE06": {"s": 0.014, "p": 0.518}, "isotropic_a_MHz": {"HSE06": -78.5, "DD-PBE0": -74.6, "r²SCAN": -105, "PBEsol": -51.1}, "core's_part_of_a_in_HSE06_MHz": 84.0, "axial_b_MHz": {"HSE06": -97.8, "DD-PBE0": -96.4, "r²SCAN": -92.0, "PBEsol": -80.2}, "principal_values_in_HSE06_MHz": [-274, 19.9, 18.8], "axis_of_b_in_HSE06": "0.21 -0.35 0.91", "quadrupole_coupling_eQVzz/h_MHz": {"HSE06": -8.95, "DD-PBE0": -8.77, "r²SCAN": -8.01, "PBEsol": -6.69}, "η_in_HSE06": 0.1}, {"nucleus": "¹⁷O", "count": 1, "place_Å": "-1.21 -0.56 -1.28", "from_the_nearest_atom_with_the_most_spin_Å": 2.14, "neighbours": "1 Si at 1.67 Å and 2 Hf at 2.21 to 2.76 Å", "spin_on_each_atom": {"HSE06": 0.332, "DD-PBE0": 0.335, "r²SCAN": 0.336, "PBEsol": 0.339}, "spin_in_its_sphere_in_HSE06": {"s": 0.01, "p": 0.288}, "isotropic_a_MHz": {"HSE06": -64.8, "DD-PBE0": -62.0, "r²SCAN": -77.1, "PBEsol": -45.6}, "core's_part_of_a_in_HSE06_MHz": 47.4, "axial_b_MHz": {"HSE06": -55.8, "DD-PBE0": -56.1, "r²SCAN": -56.0, "PBEsol": -54.1}, "principal_values_in_HSE06_MHz": [-176, -9.63, -8.31], "axis_of_b_in_HSE06": "0.09 -0.05 0.99", "quadrupole_coupling_eQVzz/h_MHz": {"HSE06": 5.73, "DD-PBE0": 5.73, "r²SCAN": 5.6, "PBEsol": 5.43}, "η_in_HSE06": 0.18}, {"nucleus": "¹⁷O", "count": 1, "place_Å": "-0.74 -0.22 -5.80", "from_the_nearest_atom_with_the_most_spin_Å": 2.48, "neighbours": "4 Hf at 2.14 to 2.31 Å", "spin_on_each_atom": {"HSE06": 0.043, "DD-PBE0": 0.044, "r²SCAN": 0.052, "PBEsol": 0.06}, "spin_in_its_sphere_in_HSE06": {"s": 0.002, "p": 0.038}, "isotropic_a_MHz": {"HSE06": -15.4, "DD-PBE0": -15.1, "r²SCAN": -17.9, "PBEsol": -13.2}, "core's_part_of_a_in_HSE06_MHz": 6.22, "axial_b_MHz": {"HSE06": -7.76, "DD-PBE0": -7.88, "r²SCAN": -9.07, "PBEsol": -9.74}, "principal_values_in_HSE06_MHz": [-31.0, -7.77, -7.61], "axis_of_b_in_HSE06": "-0.34 0.17 0.92", "quadrupole_coupling_eQVzz/h_MHz": {"HSE06": -0.81, "DD-PBE0": -0.81, "r²SCAN": -0.86, "PBEsol": -0.88}, "η_in_HSE06": 0.41}, {"nucleus": "¹⁷⁷Hf", "count": 1, "place_Å": "-2.26 1.23 -2.03", "from_the_nearest_atom_with_the_most_spin_Å": 2.18, "neighbours": "7 O at 2.04 to 2.21 Å", "spin_on_each_atom": {"HSE06": -0.012, "DD-PBE0": -0.011, "r²SCAN": -0.01, "PBEsol": -0.008}, "spin_in_its_sphere_in_HSE06": {"s": -0.001, "p": -0.001, "d": -0.01}, "isotropic_a_MHz": {"HSE06": -18.9, "DD-PBE0": -18.4, "r²SCAN": -17.6, "PBEsol": -14.5}, "axial_b_MHz": {"HSE06": -0.98, "DD-PBE0": -0.95, "r²SCAN": -0.94, "PBEsol": -0.71}, "principal_values_in_HSE06_MHz": [-20.9, -18.2, -17.7], "axis_of_b_in_HSE06": "-0.56 0.78 0.27"}, {"nucleus": "¹⁷⁷Hf", "count": 1, "place_Å": "-1.84 -1.86 -4.60", "from_the_nearest_atom_with_the_most_spin_Å": 2.14, "neighbours": "7 O at 2.02 to 2.31 Å", "spin_on_each_atom": {"HSE06": -0.005, "DD-PBE0": -0.005, "r²SCAN": -0.005, "PBEsol": -0.004}, "spin_in_its_sphere_in_HSE06": {"d": -0.005}, "isotropic_a_MHz": {"HSE06": -14.1, "DD-PBE0": -13.7, "r²SCAN": -14.7, "PBEsol": -12.3}, "axial_b_MHz": {"HSE06": -0.33, "DD-PBE0": -0.32, "r²SCAN": -0.27, "PBEsol": -0.16}, "principal_values_in_HSE06_MHz": [-14.8, -13.9, -13.7], "axis_of_b_in_HSE06": "0.18 -0.02 0.98"}, {"nucleus": "¹⁷⁷Hf", "count": 1, "place_Å": "0.42 0.83 -4.19", "from_the_nearest_atom_with_the_most_spin_Å": 2.15, "neighbours": "7 O at 2.02 to 2.28 Å", "spin_on_each_atom": {"HSE06": -0.004, "DD-PBE0": -0.004, "r²SCAN": -0.004, "PBEsol": -0.002}, "spin_in_its_sphere_in_HSE06": {"d": -0.005}, "isotropic_a_MHz": {"HSE06": -12.1, "DD-PBE0": -11.8, "r²SCAN": -12.6, "PBEsol": -10.7}, "axial_b_MHz": {"HSE06": 1.09, "DD-PBE0": 1.09, "r²SCAN": 1.11, "PBEsol": 1.15}, "principal_values_in_HSE06_MHz": [-13.3, -13.0, -9.92], "axis_of_b_in_HSE06": "0.96 -0.10 -0.27"}], "agreement_between_methods": {"about": "Each is against HSE06. The overlap is 1 − Σ|s − s′|/Σ(|s| + |s′|) over all atoms, and is 1 where their spins are the same. The counts and the mean are over the shells above that have a principal value of 5 MHz or more in HSE06, and the mean is of the changes' sizes, in the principal value whose axis lies nearest to that of HSE06's largest. DD-PBE0 has nearly HSE06's share of exact exchange in this host, so their agreement is little test.", "DD-PBE0": {"overlap_of_the_atoms'_spins": 0.99, "shells_with_the_same_sign_of_a": "7 of 7", "same_strongest_shell": true, "mean_change_in_the_largest_principal_value_percent": 2}, "r²SCAN": {"overlap_of_the_atoms'_spins": 0.96, "shells_with_the_same_sign_of_a": "7 of 7", "same_strongest_shell": true, "mean_change_in_the_largest_principal_value_percent": 7}, "PBEsol": {"overlap_of_the_atoms'_spins": 0.91, "shells_with_the_same_sign_of_a": "7 of 7", "same_strongest_shell": true, "mean_change_in_the_largest_principal_value_percent": 14}}, "host_crystal": {"space_group": "P2_1/c", "primitive_cell_Å": ["5.1136 0.0000 -0.0068", "0.0000 5.1816 0.0000", "-0.8647 0.0000 5.2237"], "supercell_matrix": [[-1, 2, -1], [1, 2, 1], [2, -1, -1]], "nearest_image_Å": 12.4}, "run_times": ["a rough start in PBEsol or PBEsol+U, an HSE06 relaxation, and the couplings in HSE06 and then in the three other methods, in VASP (144 atoms): 10,128 s on 16 vCPUs (AMD EPYC)."]}